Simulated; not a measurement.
{"formula": "AgIn", "space_group": "C2/m", "property": "electric field gradients and quadrupole couplings", "method": {"name": "r²SCAN", "program": "dft", "known_error": "In our tests on 74 crystals, 83 quadrupole couplings of various elements lay typically 10% from the measured ones, and within 25% four times in five, though small ones can be far off."}, "notes": ["The gradients are for atoms at rest. Vzz is the tensor's principal value of largest size. A coupling is the size of eQVzz/h, for the isotope's tabulated quadrupole moment Q (Stone, IAEA, INDC(NDS)-0833, 2021).", "Spin–orbit coupling is left out, which can move the gradients at and beside In. In our tests it moved some heavy elements' by next to nothing, and Bi's in Bi₂Se₃ by over half."], "caution": "Some of these results are doubtful; see the notes after them.", "values": {"sites": {"Ag": {"Vzz_1e21_V_per_m2": 3.42, "asymmetry": 0.59}, "In": {"Vzz_1e21_V_per_m2": 12.4, "asymmetry": 0.36, "Vzz_axis": "at 82° to its shortest bond (to Ag)", "isotope": "115In", "quadrupole_coupling_size_MHz": 231, "highest_NQR_line_MHz": 38.1}}}, "structure": {"cell": {"a": 11.882, "b": 3.005, "c": 4.951, "beta": 109.21}, "sites": [["Ag", "4i", 0.146, 0, 0.3188], ["In", "4i", 0.3925, 0, 0.2048]], "relaxed_in": "r²SCAN", "starting_structure": "a calculated one from the Alexandria database"}, "ground_state": {"method": "r²SCAN", "program": "dft", "energy_above_hull_meV_per_atom": 51, "magnetic_order": "none"}, "notes_on_the_results": {"notes": ["By Löwdin's projections, In's p orbital along the axis of Vzz holds 0.63 electrons, and the two across it 0.81 each on average. These counts move charge from anions to cations, so they compare only between sites with like neighbours, and to about 0.03 electron. In our tests an imbalance of under 0.2 electron followed the gradient poorly.", "At Ag, a coarser mesh of k-points may change the gradient by up to a quarter, or by 0.04 × 10²¹ V/m² where it is small.", "The remaining notes are on the crystal's structure and ground state.", "Another structure of this formula, one from Alexandria in space group Pnma, lies 15 meV per atom below the crystal."]}, "run_times": {"this_property": ["r²SCAN single point with electric field gradients, 2 runs (4 atoms): 26 s (5,040 k-points) and 78 s (13,824 k-points) on 16 vCPUs (Intel Xeon).", "r²SCAN single point (4 atoms, 3,000 k-points): 8 s on 16 vCPUs (AMD EPYC).", "Together these used 30 vCPU-minutes."]}}